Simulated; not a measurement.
{"formula": "FePd9Al2", "space_group": "P4/mmm", "property": "plasma frequency and Fermi velocity", "method": {"name": "r²SCAN", "program": "The DFT code and BoltzTraP2 26.3.1", "known_error": "In our tests on 28 metals, its plasma frequencies missed the measured ones by 13% in the median and were mostly too high, most of all in the magnets Fe and FeSn, at 1.7 and 2.6 times the measured."}, "notes": ["BoltzTraP2 interpolated the bands from 1071 irreducible k-points. The sums over the Fermi surface are at 300 K, without spin–orbit coupling. The plasma frequency is Drude's, unscreened. All electrons are taken to have one mean free path λ, which isn't calculated. Correlations that make electrons heavier are left out.", "These are the figures of the magnetic order that is given, and can change much with that order.", "The remaining notes are on the crystal's structure and ground state.", "r²SCAN puts the magnetic metals Cr, Fe and Co too low in energy beside many of their compounds, so one that has been made can seem unstable, most of all where that element is among its competing phases.", "r²SCAN can give a metal moments that are too large, or that the real one lacks, and can choose the wrong order."], "structure": {"cell": {"a": 3.88, "c": 11.532}, "sites": [["Fe", "1a", 0, 0, 0], ["Pd", "1c", 0.5, 0.5, 0], ["Pd", "2e", 0, 0.5, 0.5], ["Pd", "2h", 0.5, 0.5, 0.3327], ["Pd", "4i", 0, 0.5, 0.1656], ["Al", "2g", 0, 0, 0.3341]], "relaxed_in": "r²SCAN", "starting_structure": "a calculated one, made by putting other elements into a structure from the Materials Project or the Crystallography Open Database and relaxing it with the learned potential PET-OMat"}, "values": {"plasma_frequency_eV": 3.27, "rms_fermi_velocity_1e5_m_per_s": 2.96, "resistivity_times_mean_free_path_1e-16_ohm_m2": 15.8, "lowest_plasma_frequency_eV": 2.14, "highest_plasma_frequency_eV": 3.71, "resistivity_times_mean_free_path_along_best_axis_1e-16_ohm_m2": 12.6, "resistivity_times_mean_free_path_along_worst_axis_1e-16_ohm_m2": 32.4}, "ground_state": {"method": "r²SCAN", "program": "dft", "energy_above_hull_meV_per_atom": 37, "magnetic_order": "antiferromagnetic"}, "notes_on_the_results": {"notes": ["The plasma frequency is 3.71 eV in the ab plane and 2.14 along c, with a root mean square of 3.27. On their own k-mesh, these sums have 0.68 states per eV and atom at the Fermi level.", "The resistivity times λ is 12.6 × 10⁻¹⁶ Ω m² in the ab plane and 32.4 along c, with a harmonic mean of 15.8."]}, "run_times": {"this_property": ["r²SCAN single point with band energies, 19 runs (24 atoms, 324 k-points, spin-polarised): from 44 s (bands at 36 k-points) to 2.1 min (bands at 214 k-points) on 16 vCPUs (AMD EPYC), summing to 30 min.", "BoltzTraP2, band interpolation and Boltzmann transport, 5 runs (24 atoms): from 6 s (36 bands, 36 irreducible k-points) to 22 s (38 bands, 1,071 irreducible k-points) on 4 vCPUs (AMD EPYC), summing to 56 s.", "Together these used 8.1 vCPU-hours."]}}